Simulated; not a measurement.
{"formula": "NbPdAu2", "space_group": "P4/mmm", "property": "relaxed structure and formation energy", "method": {"name": "r²SCAN", "program": "our DFT code", "known_error": "On alloys and other crystals with few anions or none in our tests, it missed measured formation enthalpies by 0.05 eV per atom and volumes by 1.5% on average. Its competing phases and elements may have used any of our builds. Put on one zero, their energies agreed within 0.13 meV per atom in nine of ten, but about one magnetic run in fifty ended in another state."}, "notes": ["A learned potential took the relaxation's first steps, and DFT finished it. No distortion of lower symmetry was looked for, except any that an order of spins or orbitals brings, so the crystal may be unstable against one.", "The values with spin–orbit coupling rest on a further run, with no atom moved. All the others leave it out. In our tests on six compounds, our DFT code and VASP differed by 0.01 eV per atom on average in the coupling's effect on the formation energy.", "The hull is built from a list of measured and predicted phases of these elements, in the same method. Most of those were relaxed by a learned potential and then loosely by DFT, which in a few left the potential's cell as it was.", "In our tests the cohesive energies of 22 transition metals missed by 0.4 eV per atom on average, and a compound carries its elements' errors in proportion.", "The states at the Fermi level are averaged over about 0.1 eV.", "The formation energy is relative to bcc Nb, fcc Pd (ferromagnetic in r²SCAN, unlike the real metal; the moments lower that metal by about 10 meV per Pd atom) and fcc Au.", "Our list of phases has no other structure of this formula, so none was compared."], "structure": {"cell": {"a": 2.884, "c": 8.035}, "sites": [["Nb", "1a", 0, 0, 0], ["Pd", "1b", 0, 0, 0.5], ["Au", "2h", 0.5, 0.5, 0.2535]], "relaxed_in": "r²SCAN", "before_relaxation": {"source": "a calculated one from the Alexandria database", "space_group": "P4/mmm", "cell": {"a": 2.903, "c": 8.137}, "sites": [["Nb", "1a", 0, 0, 0], ["Pd", "1b", 0, 0, 0.5], ["Au", "2h", 0.5, 0.5, 0.2531]]}}, "values": {"formation_energy_eV_per_atom": -0.18, "energy_above_hull_meV_per_atom": 85, "cohesive_energy_eV_per_atom": 4.52, "band_gap_eV": 0.0, "states_at_fermi_level_per_eV_per_atom": 0.48, "unenhanced_sommerfeld_coefficient_mJ_per_K2_per_mol_of_atoms": 1.13, "density_g_per_cm3": 14.74, "volume_Å3_per_atom": 16.71, "magnetic_order": "none", "formation_energy_with_spin_orbit_eV_per_atom": -0.205, "band_gap_with_spin_orbit_eV": 0.0, "states_at_fermi_level_with_spin_orbit_per_eV_per_atom": 0.48, "dimensions_of_bonding": 3, "is_polar": false, "nearest_neighbours_Å": {"Pd–Au": 2.84, "Nb–Au": 2.88}, "neighbours": {"Nb": "8 Au at 2.88 Å and 4 Nb at 2.88 Å [cuboctahedron]", "Pd": "8 Au at 2.84 Å and 4 Pd at 2.88 Å [cuboctahedron]", "Au": "4 Pd at 2.84 Å, 4 Nb at 2.88 Å and 4 Au at 2.88 Å [cuboctahedron]"}, "lowest_mixture_of_other_formulas": [{"formula": "NbPd2Au2", "space_group": "C2/m", "share_of_atoms": 0.625, "formation_energy_eV_per_atom": -0.324, "structure_is_by_analogy": true}, {"formula": "NbAu2", "space_group": "P6/mmm", "share_of_atoms": 0.375, "formation_energy_eV_per_atom": -0.168, "structure_is_from": "the Materials Project"}], "energy_above_that_mixture_meV_per_atom": 85}, "notes_on_the_results": {"notes": ["No lower state came from starting with parallel or opposed spins."]}, "run_times": {"relaxation_and_ground_state": ["The learned potential PET-MAD, first guess at the structure, which DFT may not use (4 atoms): 10 s on 4 vCPUs (Intel Xeon).", "Our DFT code, r²SCAN single point, 11 runs: from 7 s (4 atoms, 128 k-points, spin-polarised) to 25 s (8 atoms, 288 k-points, spin-polarised, light settings) on 4 vCPUs (Intel Xeon), summing to 2.4 min.", "Our DFT code, r²SCAN relaxation (4 atoms, 588 k-points, 6 steps): 19 s on 4 vCPUs (Intel Xeon).", "Our DFT code, r²SCAN relaxation (4 atoms, 3,072 k-points, 5 steps): 8 s on 16 vCPUs (AMD EPYC).", "Our DFT code, r²SCAN single point with band energies (4 atoms, 726 k-points, bands at 288 k-points): 18 s on 4 vCPUs (Intel Xeon).", "Our DFT code, r²SCAN single point with density of states (4 atoms, 2,000 k-points): 28 s on 4 vCPUs (Intel Xeon).", "Our DFT code, r²SCAN+SOC single point with density of states (4 atoms, 2,000 k-points): 22 s on 16 vCPUs (Intel Xeon).", "Together these used 23 vCPU-minutes."]}}